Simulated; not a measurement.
{"property": "XPS core-level shifts at a defect", "host": "rutile GeO₂", "formula": "GeO2", "space_group": "P4_2/mnm", "defect": "As on a site of Ge next to a vacancy of O", "symbol": "As_Ge–v_O(+1)", "charge": 1, "series": ["Core-level shifts of As in rutile GeO₂", "Core-level shifts of the host's atoms around a guest on a site of Ge next to a vacancy of O in rutile GeO₂"], "method": "Every value is calculated by DFT, and not measured, in the plane-wave PAW program VASP 6.6.1. The cell has 144 sites, on a lattice from r²SCAN in our DFT code, with one mean-value k-point, a cutoff of 410 eV, a finer grid for the density than usual and the PAW files As_GW, Ge_d_GW and O. The start is the lowest state of this charge in an earlier search of many sites, shapes and spins, in r²SCAN and HSE06. Its relaxation is in the meta-GGA r²SCAN, as a closed shell. That state's bonds, charges and core levels are used to choose at most three atoms, within 5.5 Å of the defect. On that structure, r²SCAN, the screened hybrid HSE06 and the GGA PBEsol give each one's binding energy as the difference of two total energies (ΔSCF), without and with a whole core hole. Its electron leaves the cell, the valence electrons relax, and the atoms and the other core electrons are held. The hole has no spin, and there is no spin–orbit coupling. Such an energy holds a constant of the PAW file, so only its shift is given, from a reference in the same supercell. Our own code aligns each cell with the perfect one by its far atoms' core levels, and takes out the potential of a charged defect's images, as Kumagai and Oba's point charges (Phys. Rev. B 89, 195205) in the crystal's calculated static permittivity. Bader charges are from critic2, with the smooth valence density summed in the whole density's basins, so they can differ from all-electron ones. The warm-ups start from neutral atoms' density, which in a charged cell draws a harmless warning from VASP's mixer (BRMIX).", "definitions": "A positive shift is to a higher binding energy. It's that between two peaks of one sample, with one Fermi level, in the limit of few defects. A defect that moves the Fermi level also moves all the peaks together, which isn't counted. A charged defect's own potential is counted, with no screening by free carriers or by a nearby defect of the other sign. The initial-state part is from the Kohn–Sham core level in the ground state, and the screening part is the rest, which is negative where the electrons screen the hole better than at the reference. The final state is the one that an SCF with a closed shell reached, and there are no satellites, widths or intensities. Few atoms lie beside a dilute defect, so a shift doesn't show that its peak could be seen. A small v is a vacancy.", "lab_check": "This method missed its lab check, whose mark was a mean miss of 25%. On 36 shifts of a host's atom with one or two known bonds changed, r²SCAN's mean miss was 0.63 eV, or 56% of the measured shifts' mean size (59% in HSE06 and 52% in PBEsol). Of the 34 that were measured at 0.3 eV or more, it gave 33 the right sign and 1 almost no shift, but it gave the smaller shift of Si–H in silicon the wrong sign. All are lines of O, C, Si, Ge or As, so no metal's line was checked, and none was measured at a lone defect in a bulk crystal. They are of the same bond at a surface, at an interface or in a film, where its strain, screening and charge differ. Our shift was too large in 13 of the 14 where our defect was charged (mostly O–H), and too small in 15 of the 22 where it was neutral. On 6 shifts between two forms of a guest, mostly in heavily doped or implanted samples, r²SCAN's mean miss was 2.55 eV (89%), with every sign right. Most of that miss is from two shifts in SiO₂ between forms of opposite charge, which it made about 2.5 times too large.", "known_error": "In our tests in r²SCAN, a cell about twice as large moved 35 shifts at 16 charged defects by a mean 0.02 eV (1.5% of their mean size) and at most 0.08, and 12 shifts at 6 neutral ones by a mean 0.04 eV (6%) and at most 0.15, at a deep defect in silicon. A cutoff of 600 eV with harder PAW files for the light elements moved 20 shifts by a mean 0.01 eV (0.7%). Like atoms' core levels in the perfect cells differ by up to 0.04 eV, and mostly by under 0.01, so a shift of under 0.1 eV means little. Searching 61 defects again, with three times the random moves, found a lower state at 7 of their 183 stable charges (4%).", "notes": ["This PAW file for As freezes the shallow 3d shell that holds the hole, which can put its shifts off, above all beside O or F. "], "lines": [{"line": "As 3d", "atom": "As1", "which": "the defect's own As", "neighbours_in_r²SCAN": "5 O at 1.90 to 2.03 Å", "Bader_charge_in_r²SCAN_e": 1.84, "against": "the line of As_Ge(+1) in the same crystal", "shift_eV": {"r²SCAN": -1.46, "HSE06": -1.42, "PBEsol": -1.3}, "agreement_between_methods": "The three methods agree on the sign. They span 0.16 eV, or 11% of their mean size.", "parts_in_r²SCAN_eV": {"initial_state": -1.61, "screening": 0.15}, "alignment_and_images_included_in_r²SCAN_eV": -0.04, "reference_sites_in_r²SCAN": [{"neighbours": "6 O at 1.83 to 1.86 Å", "Bader_charge_e": 2.79}]}, {"line": "O 1s", "atom": "O3", "which": "the O whose bonds the defect changes most, or one of several such, which is on or near a site of its own, 1.9 Å from the nearest part of the defect", "neighbours_in_r²SCAN": "1 As at 1.90 Å and 2 Ge at 1.90 to 1.97 Å", "Bader_charge_in_r²SCAN_e": -1.22, "against": "the line of O in the perfect crystal", "shift_eV": {"r²SCAN": 0.35, "HSE06": 0.35, "PBEsol": 0.32}, "agreement_between_methods": "The three methods agree on the sign. They span 0.03 eV, or 9% of their mean size.", "parts_in_r²SCAN_eV": {"initial_state": 0.57, "screening": -0.22}, "alignment_and_images_included_in_r²SCAN_eV": 0.25, "reference_sites_in_r²SCAN": [{"neighbours": "3 Ge at 1.88 to 1.91 Å", "Bader_charge_e": -1.29}]}, {"line": "Ge 2p", "atom": "Ge7", "which": "the Ge whose bonds the defect changes most, or one of several such, which is on or near a site of its own, 2.1 Å from the nearest part of the defect", "neighbours_in_r²SCAN": "5 O at 1.79 to 1.89 Å", "Bader_charge_in_r²SCAN_e": 2.47, "against": "the line of Ge in the perfect crystal", "shift_eV": {"r²SCAN": 0.48, "HSE06": 0.56, "PBEsol": 0.48}, "agreement_between_methods": "The three methods agree on the sign. They span 0.08 eV, or 16% of their mean size.", "parts_in_r²SCAN_eV": {"initial_state": 0.71, "screening": -0.23}, "alignment_and_images_included_in_r²SCAN_eV": 0.25, "reference_sites_in_r²SCAN": [{"neighbours": "6 O at 1.88 to 1.91 Å", "Bader_charge_e": 2.58}]}], "structure_in_r²SCAN": {"shape": "One As lies on a 6-fold site of Ge, with 5 O at 1.90 to 2.03 Å. A 3-fold site of O is empty, 1.72 Å from the As.", "largest_force_eV_per_Å": 0.03, "triplet_above_the_closed_shell_at_this_structure_and_k_point_eV": 2.88, "nearest_and_most_shifted_atoms": {"columns": "atom, x, y and z (Å from the defect's middle), Bader charge (e), and initial-state shift (eV; As 3d, Ge 2p and O 1s) from its own site in the perfect crystal, or for one of the defect's own atoms from its reference", "rows": ["As1 -0.360 0.361 -0.690 +1.84 -1.61", "O2 0.401 -0.401 -2.256 -1.25 +0.36", "O3 -1.274 1.275 -2.085 -1.22 +0.57", "O4 -1.883 -0.881 -0.763 -1.25 +0.21", "O5 0.881 1.883 -0.763 -1.25 +0.21", "O6 -1.380 1.380 0.734 -1.24 +0.30", "Ge7 -0.635 0.636 2.224 +2.47 +0.71", "Ge8 1.860 -1.860 0.673 +2.49 +0.67", "O9 0.811 -2.495 2.068 -1.27 +0.64", "O10 2.495 -0.811 2.068 -1.27 +0.64", "O11 0.844 1.792 2.094 -1.28 +0.55", "O12 -1.792 -0.844 2.094 -1.28 +0.55", "O13 2.525 -0.835 -0.720 -1.28 +0.61", "O14 0.835 -2.525 -0.720 -1.28 +0.61", "O15 0.319 -0.319 3.544 -1.27 +0.42", "Ge16 -0.484 0.484 -3.624 +2.58 +0.21", "O17 3.118 -3.118 0.682 -1.31 +0.70"]}, "references": {"As_Ge(+1)": "One As lies on a 6-fold site of Ge, with 6 O at 1.83 to 1.86 Å."}, "primitive_cell_Å": ["0.0000 0.0000 2.8701", "4.4116 0.0000 0.0000", "0.0000 4.4116 0.0000"], "supercell_matrix": [[3, 0, 2], [-3, 2, 0], [-3, 0, 2]], "nearest_image_Å": 12.3}, "run_times": ["r²SCAN relaxation in VASP, with core levels and a triplet's single point, 2 runs (143 to 144 atoms): 695 to 1,339 s each on 16 vCPUs (AMD EPYC, Intel Xeon).", "r²SCAN relaxation of the perfect cell in VASP, with core levels (144 atoms): 446 s on 16 vCPUs (AMD EPYC).", "r²SCAN single point in VASP, and its Bader charges in critic2, 3 runs (143 to 144 atoms): 292 to 471 s each on 16 vCPUs (AMD EPYC, Intel Xeon).", "r²SCAN single points without a core hole and with each, in VASP, from a semilocal warm-up, 4 runs (143 to 144 atoms): 334 to 826 s each on 16 vCPUs (AMD EPYC, Intel Xeon).", "HSE06 single point without a core hole, in VASP, from a semilocal warm-up, 3 runs (143 to 144 atoms): 1,291 to 1,829 s each on 16 vCPUs (AMD EPYC).", "HSE06 single point with a core hole, in VASP, from a semilocal warm-up, 6 runs (143 to 144 atoms): 765 to 1,694 s each on 16 vCPUs (AMD EPYC, Intel Xeon).", "PBEsol single points without a core hole and with each, in VASP, from a semilocal warm-up, 4 runs (143 to 144 atoms): 212 to 609 s each on 16 vCPUs (AMD EPYC).", "PBEsol single point without a core hole, in VASP, from a semilocal warm-up (144 atoms): 263 s on 16 vCPUs (AMD EPYC)."]}